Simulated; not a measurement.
{"formula": "Mn2RhS6", "space_group": "C2/m", "property": "electric field gradients and quadrupole couplings", "method": {"name": "r²SCAN+rVV10", "program": "dft", "known_error": "In our tests on 74 crystals, none a known magnet or with a U, 83 quadrupole couplings lay typically 10% from the measured ones, but small ones can be far off, and in four salts with nearly degenerate d orbitals Fe's Mössbauer splittings were mostly 1.6 to 3 times too large."}, "notes": ["The gradients are for atoms at rest. Vzz is the tensor's principal value of largest size. A coupling is the size of eQVzz/h, for the isotope's tabulated quadrupole moment Q (Stone, IAEA, INDC(NDS)-0833, 2021). A site's number counts its element's sites in the structure's order.", "The gradients are those of the magnetic state, whose order, uneven filling of the orbitals or slight distortion can give a site a gradient or an asymmetry that the structure's symmetry forbids. Where it makes a site's atoms differ, the largest is given. An NQR line leaves out the hyperfine field of that order, which would split it.", "The remaining notes are on the crystal's structure and ground state.", "Without a U, r²SCAN+rVV10 can turn an insulating sulfide or selenide with moments into a metal, as r²SCAN did GaV₄S₈ in our tests, though most such metals had no gap in HSE06 either.", "r²SCAN+rVV10 can give a metal moments that are too large, or that the real one lacks, and can choose the wrong order."], "caution": "Some of these results are doubtful; see the notes after them.", "structure": {"cell": {"a": 14.795, "b": 3.394, "c": 6.707, "beta": 104.22}, "sites": [["Mn", "4i", 0.3335, 0, 0.6681], ["Rh", "2a", 0, 0, 0], ["S", "4i", 0.1652, 0, 0.0924], ["S", "4i", 0.1692, 0, 0.5733], ["S", "4i", 0.4947, 0, 0.7529]], "relaxed_in": "r²SCAN+rVV10", "starting_structure": "a calculated one from the Alexandria database"}, "values": {"sites": {"Mn": {"Vzz_1e21_V_per_m2": 0.42, "asymmetry": 0.89, "Vzz_axis": "at 38° to its shortest bond (to S)", "isotope": "55Mn", "quadrupole_coupling_size_MHz": 3.31, "highest_NQR_line_MHz": 0.892}, "Rh": {"Vzz_1e21_V_per_m2": 2.89, "asymmetry": 0.43}, "S1": {"Vzz_1e21_V_per_m2": 2.02, "asymmetry": 0.91, "isotope": "33S", "quadrupole_coupling_size_MHz": 3.39, "highest_NQR_line_MHz": 1.92}, "S2": {"Vzz_1e21_V_per_m2": 2.11, "asymmetry": 0.93, "isotope": "33S", "quadrupole_coupling_size_MHz": 3.55, "highest_NQR_line_MHz": 2.01}, "S3": {"Vzz_1e21_V_per_m2": -3.16, "asymmetry": 0.03, "isotope": "33S", "quadrupole_coupling_size_MHz": 5.3, "highest_NQR_line_MHz": 2.65}}}, "ground_state": {"method": "r²SCAN+rVV10", "program": "dft", "energy_above_hull_meV_per_atom": 78, "magnetic_order": "ferromagnetic"}, "notes_on_the_results": {"notes": ["By Löwdin's projections, Mn's d orbitals hold 5.41 electrons, and dxy + dx²−y² − (dxz + dyz)/2 − dz² is +0.01, with z along the axis of Vzz. These counts move charge from anions to cations, so they compare only between sites with like neighbours, and to about 0.03 electron. A positive imbalance makes Vzz more positive, but uneven p orbitals, which aren't counted, often outweigh it.", "At Rh, S1, S2 and S3, a coarser mesh of k-points may change the gradient by up to a quarter, or by 0.04 × 10²¹ V/m² where it is small.", "Where the asymmetry is near 1, Vzz's sign and axis say little."]}, "run_times": {"this_property": ["r²SCAN+rVV10 single point with electric field gradients, 2 runs (9 atoms, spin-polarised): 66 s (1,280 k-points) and 1.8 min (2,304 k-points) on 16 vCPUs (AMD EPYC).", "r²SCAN+rVV10 single point (9 atoms, 640 k-points, spin-polarised): 49 s on 16 vCPUs (AMD EPYC).", "Together these used 59 vCPU-minutes."]}}